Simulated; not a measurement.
{"formula": "Cu(IO3)2·2H2O", "space_group": "P2_1/c", "property": "Bader charges", "method": {"name": "r²SCAN+rVV10, with Bader's analysis of the density", "program": "our DFT code", "known_error": "In our tests on over 100 crystals, our DFT code's and VASP's mean charges of an element differed by 0.01 e in the median, and by about 0.3 e at most, in perchlorates, where our DFT code's match a calculation with all the electrons."}, "notes": ["Sites are numbered by element in the order of the structure's list, and are given only where an element's atoms differ by 0.05 e or more.", "A Bader charge is not an oxidation state: in a salt it's usually smaller, and in an alloy it also counts how the atoms share the space.", "Our own script averages the atoms' charges, and gives any maximum of the density on a bond between two like atoms of a non-metal or metalloid to those atoms.", "The values leave out spin–orbit coupling.", "The remaining notes are on the crystal's structure and ground state.", "Without a U, the gap in r²SCAN+rVV10 of a compound with moments on an open d shell can be several times too narrow.", "r²SCAN+rVV10 can choose the wrong magnetic order, or give one to a crystal that really has none."], "caution": "The crystal's structure or ground state is in some doubt; see the notes after the results.", "values": {"mean_charges_e": {"Cu": 1.31, "H": 0.66, "I": 2.71, "O": -1.17}, "charges_of_unlike_sites_e": {"O1": -1.16, "O2": -1.13, "O3": -1.24, "O4": -1.15}, "mean_basin_volumes_Å3": {"Cu": 9.4, "H": 1.4, "I": 16.5, "O": 15.1}}, "structure": {"cell": {"a": 6.658, "b": 4.66, "c": 11.198, "beta": 103.77}, "sites": [["Cu", "2a", 0, 0, 0], ["H", "4e", 0.1818, 0.0803, 0.428], ["H", "4e", 0.3432, 0.2344, 0.54], ["I", "4e", 0.2612, 0.6243, 0.2666], ["O", "4e", 0.0704, 0.6945, 0.8348], ["O", "4e", 0.2113, 0.7131, 0.6148], ["O", "4e", 0.2245, 0.2317, 0.9676], ["O", "4e", 0.4781, 0.6511, 0.8408]], "relaxed_in": "r²SCAN+rVV10", "starting_structure": "a measured one from the Crystallography Open Database"}, "ground_state": {"method": "r²SCAN+rVV10", "program": "our DFT code", "energy_above_hull_meV_per_atom": 0, "magnetic_order": "antiferromagnetic", "kind_of_order_is_decided_in_this_method": false}, "notes_on_the_results": {"notes": ["The remaining notes are on the crystal's structure and ground state.", "The magnetic order is undecided, since the lowest states are too close to rank with confidence.", "The gap depends on the order: in r²SCAN+rVV10 and on the same k-points, another state, with a net moment of 1.0 μB per formula unit, has a gap that is 0.09 eV narrower."]}, "run_times": {"this_property": ["Our DFT code, r²SCAN+rVV10 single point with Bader charges (30 atoms, 120 k-points, spin-polarised): 70 s on 16 vCPUs (AMD EPYC)."]}}